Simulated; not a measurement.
{"formula": "ZnPdScO4", "space_group": "C2/c", "property": "altermagnetism and spin splitting", "method": {"name": "r²SCAN", "program": "dft", "known_error": "Its classing of a given order agreed with a second analysis for all 137 antiferromagnets in our tests, so it is as sure as the calculated order and structure."}, "notes": ["These values belong to the calculated collinear order, which may well not be the real one, and another order would have others.", "In the calculated order, spins are opposed in half of the Pd–Pd pairs at 3.10 Å. The real crystal's pattern can be another.", "The remaining notes are on the crystal's structure and ground state.", "r²SCAN can choose the wrong magnetic order, or give one to a crystal that really has none."], "caution": "The crystal's structure or ground state is in some doubt; see the notes after the results.", "values": {"is_altermagnet": false, "largest_spin_moment_within_a_sphere_μB": 0.53, "best_other_order_less_best_altermagnet_meV_per_magnetic_atom": -25}, "structure": {"cell": {"a": 8.584, "b": 8.464, "c": 6.197, "beta": 133.33}, "sites": [["Zn", "4e", 0, 0.3649, 0.25], ["Pd", "4a", 0, 0, 0], ["Sc", "4c", 0.25, 0.25, 0], ["O", "8f", 0.0088, 0.2414, 0.5293], ["O", "8f", 0.2434, 0.0029, 0.0103]], "relaxed_in": "r²SCAN", "starting_structure": "a calculated one from the Alexandria database"}, "ground_state": {"method": "r²SCAN", "program": "dft", "energy_above_hull_meV_per_atom": 84, "magnetic_order": "antiferromagnetic"}, "notes_on_the_results": {"notes": ["It isn't an altermagnet, since a translation takes one spin's atoms to the other's, which makes the two spins' bands the same at every k-point. Of the orders that were searched, the best altermagnet lies 25 meV per Pd higher. That compares the best order of each sort on the structure and k-points of the search's rougher runs, and so leaves out what each gains by relaxing.", "The remaining notes are on the crystal's structure and ground state.", "The crystal's relaxation began in space group Imma with 14 atoms in the primitive cell, and didn't keep that symmetry.", "Without a U, the gap in r²SCAN of a compound with moments on an open d shell can be several times too narrow."]}}